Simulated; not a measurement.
{"formula": "BaAuAl2Ge", "space_group": "I4mm", "property": "electric field gradients and quadrupole couplings", "method": {"name": "r²SCAN", "program": "dft", "known_error": "These runs use's own PAW data, which differ from the ground state's."}, "notes": ["The gradients are for atoms at rest. Vzz is the tensor's principal value of largest size. A coupling is the size of eQVzz/h, for the isotope's tabulated quadrupole moment Q (Stone, IAEA, INDC(NDS)-0833, 2021).", "Spin–orbit coupling is left out, which can move the gradients at and beside Au. In our tests it moved some heavy elements' by next to nothing, and Bi's in Bi₂Se₃ by over half."], "caution": "Some of these results are doubtful; see the notes after them.", "structure": {"cell": {"a": 4.445, "c": 11.378}, "sites": [["Ba", "2a", 0, 0, 0], ["Au", "2a", 0, 0, 0.3586], ["Al", "4b", 0, 0.5, 0.2466], ["Ge", "2a", 0, 0, 0.6061]], "relaxed_in": "r²SCAN", "starting_structure": "a calculated one from the Open Quantum Materials Database"}, "values": {"sites": {"Ba": {"Vzz_1e21_V_per_m2": 5.67, "asymmetry": 0.0, "isotope": "137Ba", "quadrupole_coupling_size_MHz": 32.3, "highest_NQR_line_MHz": 16.2}, "Au": {"Vzz_1e21_V_per_m2": 4.52, "asymmetry": 0.0, "Vzz_axis": "along c (towards a neighbouring Ge)", "isotope": "197Au", "quadrupole_coupling_size_MHz": 59.8, "highest_NQR_line_MHz": 29.9}, "Al": {"Vzz_1e21_V_per_m2": 2.24, "asymmetry": 0.33, "isotope": "27Al", "quadrupole_coupling_size_MHz": 7.94, "highest_NQR_line_MHz": 2.33}, "Ge": {"Vzz_1e21_V_per_m2": 0.53, "asymmetry": 0.0, "isotope": "73Ge", "quadrupole_coupling_size_MHz": 2.51, "highest_NQR_line_MHz": 0.419}}}, "ground_state": {"method": "r²SCAN", "program": "dft", "energy_above_hull_meV_per_atom": 0, "magnetic_order": "none"}, "notes_on_the_results": {"notes": ["By Löwdin's projections in the DFT code, Au's d orbitals hold 9.55 electrons, and dxy + dx²−y² − (dxz + dyz)/2 − dz² is −0.02, with z along the axis of Vzz. These counts move charge from anions to cations, so they compare only between sites with like neighbours, and to about 0.03 electron. A positive imbalance makes Vzz more positive, but uneven p orbitals, which aren't counted, often outweigh it.", "The gradient at Au is less sure than the known error says. Those of linear gold(I) were 11 to 38% too small, and those of square-planar gold(III) up to 1.9 mm/s off, most of all where the measured one is near zero.", "At Ba, Al and Ge, a coarser mesh of k-points may change the gradient by up to a quarter, or by 0.04 × 10²¹ V/m² where it is small."]}, "run_times": {"this_property": ["r²SCAN single point with electric field gradients (5 atoms, 3,888 k-points): 90 s on 4 vCPUs (Intel Xeon).", "r²SCAN single point with electric field gradients on a coarser k-mesh as a check (5 atoms, 1,600 k-points): 22 s on 4 vCPUs (Intel Xeon).", "r²SCAN single point (5 atoms, 864 k-points): 19 s on 4 vCPUs (AMD EPYC).", "Together these used 8.7 vCPU-minutes."]}}